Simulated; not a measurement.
{"formula": "Ba3La2(CO3)5F2", "space_group": "C2/m", "property": "elastic stiffness", "method": {"name": "r²SCAN, from the stresses under strains of about 1% with the atoms relaxed, at 0 K", "program": "dft", "known_error": "In our tests of r²SCAN on semiconductors and insulators without moments, the bulk modulus was typically 6% from the measured one (167 crystals), and the shear modulus 4%, mostly too high (57)."}, "notes": ["The constants are the independent ones, in Voigt's notation, with x along a and y in the plane of a and b.", "The first three moduli are a polycrystal's, as Hill's means of Reuss's and Voigt's bounds, and they give the sound speeds and the Debye temperature. The hydrostatic bulk modulus is a single crystal's, in the limit of zero pressure. The minimum conductivity is Cahill's estimate of what vibrations alone would carry in the same solid fully disordered, at high temperature, and isn't the crystal's.", "An elastically stable crystal can still have unstable vibrations.", "The remaining notes are on the crystal's structure and ground state.", "The gap in r²SCAN is typically 20 to 30% too narrow, by our tests."], "structure": {"cell": {"a": 21.49, "b": 5.106, "c": 13.275, "beta": 94.81}, "sites": [["Ba", "2a", 0, 0, 0], ["Ba", "2d", 0, 0.5, 0.5], ["Ba", "4i", 0.1862, 0, 0.5954], ["Ba", "4i", 0.3075, 0, 0.8995], ["La", "4i", 0.1001, 0, 0.3155], ["La", "4i", 0.3948, 0, 0.2121], ["C", "4i", 0.0414, 0, 0.6996], ["C", "4i", 0.1503, 0, 0.9612], ["C", "4i", 0.254, 0, 0.2244], ["C", "4i", 0.3391, 0, 0.5969], ["C", "4i", 0.4516, 0, 0.8545], ["O", "4i", 0.0993, 0, 0.7336], ["O", "4i", 0.1943, 0, 0.2194], ["O", "4i", 0.2058, 0, 0.0036], ["O", "4i", 0.3974, 0, 0.6305], ["O", "4i", 0.4905, 0, 0.1131], ["O", "8j", 0.0125, 0.2182, 0.6858], ["O", "8j", 0.0779, 0.2817, 0.1584], ["O", "8j", 0.1211, 0.2178, 0.9426], ["O", "8j", 0.1895, 0.2808, 0.4167], ["O", "8j", 0.2153, 0.2832, 0.7754], ["F", "4i", 0.073, 0, 0.4861], ["F", "4i", 0.3747, 0, 0.388]], "relaxed_in": "r²SCAN", "starting_structure": "a measured one from the Crystallography Open Database"}, "values": {"bulk_modulus_GPa": 72.9, "shear_modulus_GPa": 33.3, "young_modulus_GPa": 86.6, "poisson_ratio": 0.3, "elastically_stable": true, "elastic_constants_GPa": {"C11": 151, "C12": 41.6, "C13": 45.6, "C22": 146, "C23": 50.4, "C33": 97.1, "C44": 35.3, "C55": 25.6, "C66": 31.1, "C15": 0.9, "C25": 9.6, "C35": 1.9, "C46": 12.0}, "density_g_per_cm3": 4.7, "hydrostatic_bulk_modulus_GPa": 71.5, "bulk_modulus_bounds_GPa": [71.5, 74.4], "shear_modulus_bounds_GPa": [31.0, 35.5], "universal_anisotropy_index": 0.76, "bulk_over_shear_modulus": 2.19, "young_moduli_along_x_y_z_GPa": [127, 114, 72.6], "linear_compressibilities_along_x_y_z_per_TPa": [3.59, 3.63, 6.77], "longitudinal_sound_speed_km_per_s": 4.99, "transverse_sound_speed_km_per_s": 2.66, "mean_sound_speed_km_per_s": 2.97, "debye_temperature_K": 372, "minimum_lattice_thermal_conductivity_W_per_m_K": 1.0}, "ground_state": {"method": "r²SCAN", "program": "dft", "energy_above_hull_meV_per_atom": 0, "magnetic_order": "none"}, "run_times": {"this_property": ["r²SCAN relaxation in a fixed cell for the elastic constants, 9 runs (54 atoms, 36 k-points): from 35 s (4 steps) to 1.8 min (6 steps) on 16 vCPUs (AMD EPYC), summing to 12 min."]}}